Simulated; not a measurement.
{"formula": "Sr2PtP2", "space_group": "C2/m", "property": "electric field gradients and quadrupole couplings", "method": {"name": "r²SCAN", "program": "dft", "known_error": "In our tests on 74 crystals, 83 quadrupole couplings of various elements lay typically 10% from the measured ones, and within 25% four times in five, though small ones can be far off."}, "notes": ["The gradients are for atoms at rest. Vzz is the tensor's principal value of largest size. A coupling is the size of eQVzz/h, for the isotope's tabulated quadrupole moment Q (Stone, IAEA, INDC(NDS)-0833, 2021). A site's number counts its element's sites in the structure's order.", "Spin–orbit coupling is left out, which can move the gradients at and beside Pt. In our tests it moved some heavy elements' by next to nothing, and Bi's in Bi₂Se₃ by over half."], "caution": "Some of these results are doubtful; see the notes after them.", "structure": {"cell": {"a": 11.399, "b": 4.088, "c": 10.798, "beta": 108.96}, "sites": [["Sr", "4i", 0.0876, 0, 0.4028], ["Sr", "4i", 0.2986, 0, 0.8563], ["Pt", "4i", 0.4305, 0, 0.1748], ["P", "4i", 0.0363, 0, 0.9141], ["P", "4i", 0.3458, 0, 0.3523]], "relaxed_in": "r²SCAN", "starting_structure": "a calculated one from the Alexandria database"}, "values": {"sites": {"Sr1": {"Vzz_1e21_V_per_m2": -4.89, "asymmetry": 0.37, "Vzz_axis": "at 75° to its shortest bond (to P)", "isotope": "87Sr", "quadrupole_coupling_size_MHz": 36.0, "highest_NQR_line_MHz": 5.94}, "Sr2": {"Vzz_1e21_V_per_m2": -3.88, "asymmetry": 0.3, "Vzz_axis": "at 50° to its shortest bond (to P)", "isotope": "87Sr", "quadrupole_coupling_size_MHz": 28.6, "highest_NQR_line_MHz": 4.73}, "Pt": {"Vzz_1e21_V_per_m2": null}, "P1": {"Vzz_1e21_V_per_m2": 5.3, "asymmetry": 0.5}, "P2": {"Vzz_1e21_V_per_m2": -3.37, "asymmetry": 0.37}}}, "ground_state": {"method": "r²SCAN", "program": "dft", "energy_above_hull_meV_per_atom": 48, "magnetic_order": "none"}, "notes_on_the_results": {"notes": ["In 10²¹ V/m², Vzz comes out as +37.2 (asymmetry 0.63) at Pt. That isn't given as a value, since it's what is left of large parts that cancel, on which our codes have disagreed.", "At P1 and P2, a coarser mesh of k-points may change the gradient by up to a quarter, or by 0.04 × 10²¹ V/m² where it is small."]}, "run_times": {"this_property": ["r²SCAN single point with electric field gradients, 2 runs (10 atoms): 14 s (864 k-points) and 27 s (1,800 k-points) on 16 vCPUs (AMD EPYC)."]}}